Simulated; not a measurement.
{"subject": "Diffusion of one Zn adatom on bare monoclinic ZrO₂(-111)", "series": ["Adatoms on bare monoclinic ZrO₂(-111), in which the adatom changes", "Zn adatoms on bare faces of compounds and semiconductors, in which the substrate changes"], "substrate": "The cell has Zr₃₆O₇₂ and one adatom, in 11.97 × 12.18 Å at 114°, and is 24.3 Å high. The slab was cut from the bulk crystal, with 3 trilayers, of which the lowest is held. Its back is bare. Its lattice constants are r²SCAN+rVV10's. The clean slab was relaxed in each semilocal method, also from one random shake, which found nothing lower by over 0.02 eV.", "method": {"r²SCAN+rVV10": "Plane-wave PAW in the DFT code, with a cutoff of 570 eV (the middle of a smooth one), 2 × 2 k-points centred on Γ, Gaussian smearing of 0.01 eV extrapolated to zero, and a dipole correction. Spin is collinear, with a free moment. Each site and saddle is converged to 0.03 eV/Å on DFT's own forces, and each saddle's DFT curvature along its path is negative or nearly zero, unless a doubt says otherwise. Forces had an SCF tolerance of 1e-6 eV an atom, which is looser than the default. Each energy had the default, and the program's search for lower electronic states.", "rev-vdW-DF2": "Converged in the same way in the same cell, with a cutoff of 510 eV. Its points began at r²SCAN+rVV10's, and it had no search of its own for other sites or paths.", "PBEsol": "Converged in the same way in the same cell, with a cutoff of 510 eV. Its points began at r²SCAN+rVV10's, and it had no search of its own for other sites or paths.", "HSE06+D3(BJ)": "Single points on r²SCAN+rVV10's structures, at 510 eV, with the search for lower electronic states. D3 has its published weights, under which its coefficients can jump along a path, so the barriers are HSE06's without it. Only each route's highest saddle was repeated.", "search": "The learned potential PET-MAD-S v1.6.0, corrected to this case's 129 r²SCAN+rVV10 points, proposed the structures. From 30 unlike places it found 3 sites and traced 7 paths between sites. Exchange with the surface's atoms isn't covered. Every energy here is DFT's, but which sites a saddle joins, and the stability of each point in other directions, rest on that corrected potential. Routes that stop at a minimum beneath the surface weren't sought.", "left_out": "The energies have no zero-point or thermal part, and no spin–orbit coupling. The cell is neutral, and the surface has no defects but those named."}, "known_errors": ["Against 87 measured barriers on flat faces, mostly of metals, r²SCAN+rVV10's median error is 26% (0.08 eV), more often too high than too low, which misses our mark of 20%. Between cases that share an adatom or a substrate and differ by over 0.1 eV, it has the right order in 169 of 186 pairs, with a mean error of 47% of the mean difference. The measurements have errors too, and those of different laboratories sometimes differ severalfold. Only 9 of them aren't on metals (Ge(001), Si(001), TiO2(110), graphene), and there the median error is 31% (0.09 eV), or 26% in PBEsol.", "Against 26 measured adsorption energies of metal atoms, nearly all on metals, r²SCAN+rVV10's median error is 26% (0.53 eV; always guessing the measured median gives 15%), and it binds too strongly in 21. That misses our mark of 10%.", "A harder search from other starts, begun on another potential, was made for 19 random cases of this sort (4 slower ones, on the less symmetric faces above all, had not ended, and may do worse). It changed 1 of 18 barriers by over 0.03 eV (+0.12 eV), and 3 more had a value in only one of the searches. Rearranged structures are only met by chance, and it met one over 0.1 eV below the usual search's lowest in 4 of those cases. In one its lowest site was 0.1 eV (3%) lower.", "Thicker or wider slabs of this sort weren't tried with an adatom."], "meanings": "An adsorption energy is from the clean slab and the free atom, and is negative where the atom binds. A barrier for hopping is the highest saddle on the lowest route that was found from the adatom's lowest site to a copy of it, less that site's energy. A structure counts as rearranged, and not as a site, if an atom of the slab has left its place, or if the adatom lies over 2 Å below where it would touch the slab from above (by covalent radii).", "energies_eV": {"barrier for hopping, in the easiest direction": {"r²SCAN+rVV10": 0.264, "rev-vdW-DF2": 0.075, "PBEsol": 0.212, "HSE06": 0.048}, "barrier for hopping, in any other direction": {"r²SCAN+rVV10": 0.29, "rev-vdW-DF2": 0.103, "PBEsol": 0.246, "HSE06": 0.059}, "adsorption energy": {"r²SCAN+rVV10": -0.495, "rev-vdW-DF2": -0.239, "PBEsol": -0.342, "HSE06+D3(BJ)": -0.431}}, "agreement_between_methods": ["The barrier for hopping spans 0.216 eV among these 4 methods, or 144% of their mean size.", "The adsorption energy spans 0.256 eV among these 4 methods, or 68% of their mean size.", "They agree on the sign of each energy that more than one of them gives."], "rates_per_second": {"about": "At 25, 100, 250 and 400 °C, for crossing one copy of that saddle from the site that its barrier counts from, by transition-state theory with no tunnelling or recrossing. Every method takes r²SCAN+rVV10's prefactors, which treat the adatom alone, on a held slab, as a quantum harmonic oscillator. The prefactors haven't been checked against measurements, and an error of 0.1 eV in a barrier changes a rate 49-fold at 25 °C and 5.6-fold at 400 °C.", "hopping, in the easiest direction": {"prefactor": "1.9e13, 1.9e13, 1.9e13, 1.9e13 (from vibrations of 1.9, 2.7 and 3.8 THz at the site, and 0.7 and 1.5 THz across the saddle)", "note": "The barrier is under 3 kT from 25 °C in rev-vdW-DF2 and HSE06. The motion is then no longer by separate hops, and the rate is only a scale.", "r²SCAN+rVV10": "6.6e8, 5.2e9, 5.4e10, 2.0e11", "rev-vdW-DF2": "1.0e12, 1.8e12, 3.6e12, 5.2e12", "PBEsol": "5.0e9, 2.6e10, 1.7e11, 4.9e11", "HSE06": "3.0e12, 4.3e12, 6.5e12, 8.2e12", "fastest_over_slowest": "4.5e3, 8.3e2, 1.2e2, 41"}, "hopping, in any other direction": {"prefactor": "1.9e13, 1.9e13, 1.9e13, 1.9e13 (assumed to be that for hopping in the easiest direction, so these rates may be tenfold off or more)", "note": "The barrier is under 3 kT from 25 °C in HSE06, and from 250 °C in rev-vdW-DF2. The motion is then no longer by separate hops, and the rate is only a scale.", "r²SCAN+rVV10": "2.4e8, 2.3e9, 3.0e10, 1.3e11", "rev-vdW-DF2": "3.5e11, 7.7e11, 1.9e12, 3.2e12", "PBEsol": "1.3e9, 9.1e9, 8.1e10, 2.7e11", "HSE06": "1.9e12, 3.0e12, 5.1e12, 6.8e12", "fastest_over_slowest": "8.0e3, 1.3e3, 1.7e2, 54"}}, "routes_in_r²SCAN+rVV10": {"barrier for hopping, in the easiest direction": "On the corrected potential the route has 3 moves, of 3.3, 2.0 and 4.4 Å, and advances by (-5.7, 3.7) Å.", "barrier for hopping, in any other direction": "On the corrected potential the route has 2 moves, of 5.8 and 3.3 Å, and advances by (-6.3, -3.7) Å."}, "sites_and_saddles_in_r²SCAN+rVV10": {"lowest site": {"nearest_neighbours_A": "1 O at 2.10, 1 O at 2.84, 1 Zr at 2.97, 1 O at 3.22, 1 O at 3.32, 1 O at 3.43, 1 Zr at 3.43, 1 Zr at 3.50", "height_over_the_clean_slab's_outermost_atom_A": 1.09, "most_displaced_atom_of_the_slab": "O, by 0.26 Å", "adatom's_Bader_charge_e": 0.1, "adatom's_Hirshfeld_moment_muB": 0.0, "highest_filled_and_lowest_empty_level_at_the_sampled_k_points_from_the_vacuum_eV": {"r²SCAN+rVV10": [-5.21, -2.83], "HSE06+D3(BJ)": [-5.36, -2.39]}, "atoms_around_the_adatom_A": "Zn 0.00 0.00 0.00; O -1.09 -1.46 -1.05; O -1.42 0.99 -2.25; Zr 0.60 1.56 -2.45; O 1.00 -0.45 -3.02; O 2.58 1.16 -1.74; O 1.84 -2.46 -1.53; Zr -2.68 -0.65 -2.04; Zr 0.00 -2.40 -2.55; Zr 3.06 -0.90 -2.24; O -0.56 3.34 -2.15"}, "saddle of the hop in the easiest direction": {"energy_over_the_lowest_site_eV": 0.264, "nearest_neighbours_A": "1 O at 3.03, 1 O at 3.27, 1 Zr at 3.39", "height_over_the_clean_slab's_outermost_atom_A": 2.02, "most_displaced_atom_of_the_slab": "O, by 0.03 Å", "adatom's_Bader_charge_e": 0.04, "adatom's_Hirshfeld_moment_muB": 0.0, "highest_filled_and_lowest_empty_level_at_the_sampled_k_points_from_the_vacuum_eV": {"r²SCAN+rVV10": [-6.03, -2.72], "HSE06+D3(BJ)": [-6.15, -2.3]}, "adatom's_rough_share_of_the_motion_along_the_path": 0.99, "atoms_around_the_adatom_A": "Zn 0.00 0.00 0.00; O 0.02 -1.74 -2.48; O 0.63 1.92 -2.57; Zr 1.23 -0.17 -3.16; O -2.93 -0.80 -2.02; O -0.81 0.29 -3.96"}, "saddle of the hop in another direction": {"energy_over_the_lowest_site_eV": 0.29, "nearest_neighbours_A": "1 O at 2.93, 1 O at 3.27, 1 Zr at 3.45", "height_over_the_clean_slab's_outermost_atom_A": 2.22, "most_displaced_atom_of_the_slab": "O, by 0.05 Å", "adatom's_Bader_charge_e": 0.03, "adatom's_Hirshfeld_moment_muB": 0.0, "highest_filled_and_lowest_empty_level_at_the_sampled_k_points_from_the_vacuum_eV": {"r²SCAN+rVV10": [-5.96, -2.82], "HSE06+D3(BJ)": [-6.06, -2.41]}, "adatom's_rough_share_of_the_motion_along_the_path": 0.97, "atoms_around_the_adatom_A": "Zn 0.00 0.00 0.00; O 0.45 -1.87 -2.21; O 0.20 0.69 -3.19; Zr -1.10 -0.99 -3.11; O -2.24 0.91 -2.67; Zr -1.04 2.46 -3.37"}, "other site 1": {"energy_over_the_lowest_site_eV": 0.07, "nearest_neighbours_A": "1 O at 2.26, 1 O at 2.81, 1 O at 2.82, 1 Zr at 3.02, 1 Zr at 3.52, 1 Zr at 3.59", "height_over_the_clean_slab's_outermost_atom_A": 1.29, "most_displaced_atom_of_the_slab": "O, by 0.20 Å", "adatom's_Bader_charge_e": 0.08, "adatom's_Hirshfeld_moment_muB": 0.0, "highest_filled_and_lowest_empty_level_at_the_sampled_k_points_from_the_vacuum_eV": {"r²SCAN+rVV10": [-5.27, -2.96]}, "atoms_around_the_adatom_A": "Zn 0.00 0.00 0.00; O 0.75 1.71 -1.28; O 0.67 -0.67 -2.64; O -1.96 0.87 -1.84; Zr -1.35 -1.27 -2.39; Zr 1.92 0.97 -2.78; Zr -0.74 2.71 -2.22; O -0.09 -3.02 -2.23; Zr 1.82 -2.50 -2.74; O -2.55 -2.84 -1.73"}}, "clean_surface": {"band_edges_on_a_Γ_centred_2x2_mesh_from_the_vacuum_eV": {"r²SCAN+rVV10": [-6.85, -2.73], "HSE06+D3(BJ)": [-7.54, -2.34]}, "the_same_at_the_k_points_of_the_adatom's_runs,_which_can_miss_the_edges": {"r²SCAN+rVV10": [-6.85, -2.73], "HSE06+D3(BJ)": [-7.54, -2.34]}}, "free_atom": {"moment_muB": {"r²SCAN+rVV10": 0.0, "rev-vdW-DF2": 0.0, "PBEsol": 0.0, "HSE06+D3(BJ)": 0.0}}, "run_times": ["r²SCAN+rVV10 relaxation of a clean slab (108 atoms): 218 s on 16 vCPUs (AMD EPYC).", "search for sites and paths on the learned potential PET-MAD-S v1.6.0 (109 atoms): 2,667 s on 8 vCPUs (AMD EPYC).", "r²SCAN+rVV10 single points that steer the search in the DFT code, 36 runs (109 atoms): 52 to 253 s each on 16 vCPUs (AMD EPYC).", "search for sites and paths on the learned potential PET-MAD-S v1.6.0, corrected to the DFT points so far, 8 runs (109 atoms): 2,193 to 5,440 s each on 8 vCPUs (AMD EPYC).", "r²SCAN+rVV10 points that settle a minimum, and its search for lower states, in the DFT code, 2 runs (109 atoms): 440 to 514 s each on 16 vCPUs (AMD EPYC).", "r²SCAN+rVV10 points that settle a saddle, and its search for lower states, in the DFT code, 7 runs (109 atoms): 388 to 1,857 s each on 16 vCPUs (AMD EPYC).", "r²SCAN+rVV10 single point of a clean slab, with the search for lower states, in the DFT code (108 atoms): 150 s on 16 vCPUs (AMD EPYC).", "r²SCAN+rVV10 states of a free atom in the DFT code (1 atoms): 24 s on 8 vCPUs (AMD EPYC).", "r²SCAN+rVV10 single point of a clean slab, for its band edges, in the DFT code (108 atoms): 8 s on one H200.", "r²SCAN+rVV10 single points for the adatom's vibrations in the DFT code, 3 runs (109 atoms): 145 to 216 s each on 16 vCPUs (AMD EPYC).", "rev-vdW-DF2 relaxation of a clean slab, 2 runs (108 atoms): 67 to 206 s each on 16 vCPUs (AMD EPYC).", "rev-vdW-DF2 single point of a clean slab, with the search for lower states, in the DFT code (108 atoms): 173 s on 16 vCPUs (AMD EPYC).", "rev-vdW-DF2 states of a free atom in the DFT code (1 atoms): 20 s on 8 vCPUs (AMD EPYC).", "rev-vdW-DF2 points that settle a minimum, and its search for lower states, in the DFT code, 2 runs (109 atoms): 591 to 694 s each on 16 vCPUs (AMD EPYC).", "rev-vdW-DF2 points that settle a saddle, and its search for lower states, in the DFT code, 4 runs (109 atoms): 430 to 604 s each on 16 vCPUs (AMD EPYC).", "PBEsol relaxation of a clean slab, 2 runs (108 atoms): 64 to 181 s each on 16 vCPUs (AMD EPYC).", "PBEsol single point of a clean slab, with the search for lower states, in the DFT code (108 atoms): 227 s on 16 vCPUs (Intel Xeon).", "PBEsol states of a free atom in the DFT code (1 atoms): 13 s on 8 vCPUs (AMD EPYC).", "PBEsol points that settle a minimum, and its search for lower states, in the DFT code, 2 runs (109 atoms): 184 to 267 s each on 16 vCPUs (AMD EPYC).", "PBEsol points that settle a saddle, and its search for lower states, in the DFT code, 4 runs (109 atoms): 230 to 353 s each on 16 vCPUs (AMD EPYC).", "HSE06+D3(BJ) single point of a clean slab, with the search for lower states, in the DFT code (108 atoms): 49 s on one H200.", "HSE06+D3(BJ) states of a free atom in the DFT code (1 atoms): 50 s on 8 vCPUs (AMD EPYC).", "HSE06+D3(BJ) single point of a clean slab, for its band edges, in the DFT code (108 atoms): 12 s on one H200.", "HSE06+D3(BJ) single points, with the search for lower states, in the DFT code (109 atoms): 118 s on one H200."]}